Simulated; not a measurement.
{"formula": "LaRhIr2", "space_group": "R-3m", "property": "optical response and colour of a metal", "method": {"name": "r²SCAN", "program": "dft", "known_error": "In our tests on 21 metals, its reflectance near 633 nm missed the measured one by 4 percentage points in the median, but by 19 to 28 in copper, TiN and AuAl₂, and in an earlier test by 38 in VN."}, "notes": ["The spectrum is that of independent particles, without local fields or spin–orbit coupling. The free electrons' damping isn't calculated, but taken as 0.1 eV. The transitions between bands are smeared by 0.1 eV, and their lifetimes, which would smooth peaks and dips, are left out.", "A reflectance is a flat surface's at normal incidence, and the colour is that of its mirror reflection in daylight. They and ε are means over polarisations. The film is free-standing and has that mean ε, and the sunlight is AM1.5G. The sphere is far smaller than the wavelength, and a value for a range is a mean over photon energy.", "r²SCAN misplaces the f levels of La, so the transitions from or to them are unreliable.", "The lowest plasmon is taken as the first energy at which ε₁ rises through zero with an ε₂ under 2, or under 5 if that zero is sharp. The strongest peak of energy loss can lie far higher. Over 8 eV ε₁ often grazes zero, so the plasmon can be many eV wide, and another zero could have counted. Its energy hasn't been tested against measurement."], "structure": {"cell": {"a": 5.347, "c": 26.685}, "sites": [["La", "3a", 0, 0, 0], ["La", "6c", 0, 0, 0.1392], ["Rh", "3b", 0, 0, 0.5], ["Rh", "6c", 0, 0, 0.3322], ["Ir", "18h", 0.1657, 0.8343, 0.4136]], "relaxed_in": "r²SCAN", "starting_structure": "a guess, made by putting other elements into another crystal's structure, and relaxing or resizing it with learned potentials"}, "values": {"unscreened_plasma_energy_of_free_electrons_eV": 3.28, "least_unscreened_plasma_energy_over_polarisations_eV": 3.07, "polarisation_of_plasmon_and_onset": "none, as they are those of the mean ε", "lowest_plasmon_eV": 10.62, "interband_onset_eV": null, "reflectance_percent": {"450 nm": 60, "550 nm": 65, "633 nm": 66, "650 nm": 65}, "permittivity_at_633_nm": {"ε1": -6.1, "ε2": 36}, "interband_ε2": {"0.5 eV": 86, "0.75 eV": 48, "1 eV": 45, "1.25 eV": 48, "1.5 eV": 50, "2 eV": 35, "3 eV": 17, "5 eV": 8.6}, "plasmonic_quality_−ε1/ε2_at_633_nm": 0.17, "colour_CIELAB": {"L*": 84, "a*": 0, "b*": 4, "C*": 4}, "sunlight_absorbed_by_an_opaque_piece_percent": 35, "daylight_through_a_10_nm_film_percent": 15, "width_of_hyperbolic_range_eV": 0.0, "absorption_of_a_small_sphere_in_water_um2_per_um3": {"400 to 700 nm": 12, "700 to 1350 nm": 3.1}, "mean_interband_ε2_from_800_to_2500_nm": 51}, "ground_state": {"method": "r²SCAN", "program": "dft", "energy_above_hull_meV_per_atom": 0, "magnetic_order": "none"}, "notes_on_the_results": {"notes": ["The free electrons' plasma energy is 3.28 eV (3.4 across c and 3.1 along c). The mean ε₁ first rises through zero at 0.83 eV, but with an ε₂ of 47 that is too damped to count as a plasmon. The lowest zero that is sharp, or has little loss, is the plasmon at 10.62 eV.", "The mean ε₂ of the transitions between bands is already over 1 at 0.3 eV, the lowest energy that is looked at, so no onset is given. A clear window, in which it stays under 1 just above the plasmon, is looked for only where the plasmon lies under 5 eV.", "At 633 nm, depending on the polarisation, it reflects 63% across c and 70% along c, a contrast of 7 points.", "The absorption of a small sphere of it in water has no strong, clear peak between 0.5 and 5 eV, but rises to 62 μm² per μm³ by 5 eV. The sphere's plasmon needs ε₁ near −3.5 and a small ε₂.", "From 0.79 eV to 0.85 eV, ε₁ is negative for one polarisation and positive for another. But to count as hyperbolic it has to be larger in size than ε₂ in both, and no such range is 0.05 eV wide. Within that stretch it comes nearest at 0.82 eV, where ε is −3.0 + 49i across c and 2.5 + 44i along c."]}, "run_times": {"this_property": ["r²SCAN single point with independent-particle optics (12 atoms, 256 k-points, 241 bands, k·p interpolation between the k-points): 3.4 min on 4 vCPUs (AMD EPYC)."]}}